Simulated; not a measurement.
{"formula": "Si3N4", "space_group": "P6_3/m", "property": "point defect", "of": {"defect": "interstitial Pt"}, "method": {"name": "DD-RSH-CAM supercell at one k-point, with the atoms relaxed from where r²SCAN left them after a search in PBEsol, and corrected for its size, with r²SCAN's changes of energy in a larger supercell of 168 atoms", "program": "VASP 6.6.1, with our DFT code for the band gap and the permittivities, and pydefect 0.10.1 for the correction", "known_error": "Only four levels of V to Ni in semiconductors were checked, which were 0.5 eV from measured ones on average and up to 1.2; those tests had no larger supercell, no relaxation in the hybrid and no 4d or 5d guest. This method failed a later check on impurities of many sorts, though it would have passed without the cases in Ge. It missed 6 of 24 measured levels, and we allowed at most a fifth. With each missed one put at a band edge, it was off by 19% of the gap on average, and a guess of mid-gap by 28%. That leaves out 82 more, which it hadn't settled or hadn't been run for. Of the 17 in hosts other than Ge it missed 3, and was off by 14%, against that guess's 25%."}, "notes": ["Each charge's spin was chosen at a k-point that splits degenerate levels, and in PBEsol unless another came close there, so a higher one may be the true one. Only its likeliest places were calculated, so a lower one may have been missed. Only the nearest neighbours are listed, so longer bonds may be left out.", "Spin–orbit coupling is left out, though it is strong in the 5d shell of Pt, so any level or spin that involves that shell is less sure.", "The remaining notes are on the crystal's structure and ground state.", "The gap in r²SCAN is typically 20 to 30% too narrow, by our tests."], "caution": "Some of these results are doubtful; see the notes after them.", "structure": {"cell": {"a": 7.606, "c": 2.906}, "sites": [["Si", "6h", 0.1755, 0.4061, 0.25], ["N", "2c", "1/3", "2/3", 0.25], ["N", "6h", 0.3303, 0.2991, 0.25]], "relaxed_in": "r²SCAN", "starting_structure": "a measured one from the Crystallography Open Database"}, "values": {"host_band_gap_eV": 6.92, "stable_charges": [3, 2, 1, 0, -2], "further_charges_may_be_stable": true, "transition_levels": [{"charges": "+3/+2", "above_valence_band_eV": 0.12, "below_conduction_band_eV": 6.79}, {"charges": "+2/+1", "above_valence_band_eV": 1.36, "below_conduction_band_eV": 5.55}, {"charges": "+1/0", "above_valence_band_eV": 2.65, "below_conduction_band_eV": 4.26}, {"charges": "0/-2", "above_valence_band_eV": 5.07, "below_conduction_band_eV": 1.85}], "capture_of_a_carrier": {"charge_before": 1, "captures": "electron", "zero_phonon_line_eV": 4.26, "relaxation_energy_eV": 1.39, "mean_phonon_energy_meV": 59, "huang_rhys_factor": null, "classical_barrier_to_nonradiative_capture_eV": 1.49, "emission_peak_if_radiative_eV": 2.88, "emission_width_at_300_K_eV": 0.75}}, "ground_state": {"method": "r²SCAN", "program": "our DFT code", "energy_above_hull_meV_per_atom": 0, "magnetic_order": "none"}, "notes_on_the_results": {"notes": ["Charges from +4 to −2 were calculated, in a supercell of 84 atoms whose images lie 9.6 Å apart. There, at one mean-value k-point, away from Γ, VASP relaxed 16 defect structures with PBEsol, and then, with r²SCAN, the best at each charge that the defect held. A relaxation stops, often at its first step in the second functional, once it is predicted to gain under 4 meV more in the first or 8 meV in the second, and that gain is counted. One that runs out of steps may have up to 50 meV left. The size correction (after Kumagai and Oba) uses a static permittivity of 7.7.", "VASP then relaxed the perfect cell and seven of the defect's structures in DD-RSH-CAM, on the same lattice. The perfect cell's atoms moved by up to 0.01 Å, which gained 0.00 eV, and the defect's structures were given the same moves beforehand. The valence-band top is the perfect cell's highest level, moved by r²SCAN's step from its k-point to the true top. The gap of 6.92 eV is DD-RSH-CAM's by our DFT code on r²SCAN's structure, plus the 0.01 eV by which relaxing widened it at the cell's k-point. DD-RSH-CAM's share of exact exchange falls from 100% at short range to 25% at long range, which is the inverse of the crystal's electronic permittivity, and is half way between at 0.3 Å.", "With r²SCAN, VASP also relaxed the states that are stable or nearly so in a larger supercell, of 168 atoms whose images lie 13.2 Å apart, and corrected them likewise. That changed their energies by +0.18 eV at +3, +0.07 eV at +2, +0.04 eV at +1, +0.02 eV at 0, +0.03 eV at −1 and +0.06 eV at −2. DD-RSH-CAM wasn't run in that cell, and its energies at those charges are given the same changes.", "As the Fermi level rises through the gap, the defect's charge goes from +3 to +2, then +1, then 0, then −2. (+3/+2) lies 0.12 eV above the valence-band top and 6.79 eV below the conduction-band bottom. (+2/+1) lies 1.36 eV above the valence-band top and 5.55 eV below the conduction-band bottom. (+1/0) lies 2.65 eV above the valence-band top and 4.26 eV below the conduction-band bottom. (0/−2) lies 5.07 eV above the valence-band top and 1.85 eV below the conduction-band bottom. It takes more than one electron at once, but there the charge −1 lies 0.07 eV higher, so near that a negative U isn't shown.", "Counting from the valence-band top, the study from r²SCAN's energies, in HSE06's gap of 5.8 eV, has (+2/+1) at 0.98 eV; (+1/0) at 1.88 eV; (0/−2) at 4.01 eV. That puts (+2/+1) 4.79 eV, (+1/0) 3.89 eV and (0/−2) 1.76 eV below HSE06's conduction-band bottom.", "At a charge of +3, with one unpaired electron and 55% of the atoms' spin on one Pt, it has 6 N at 2.23 to 2.48 Å. At a charge of +2, it has 6 N at 2.23 to 2.69 Å. At a charge of +1, with one unpaired electron and 74% of the atoms' spin on one Pt, it has 6 N at 2.37 to 2.65 Å and 6 Si at 2.80 to 2.85 Å. At a charge of 0, it has 9 N at 2.38 to 2.90 Å and 3 Si at 2.67 to 2.69 Å. At a charge of −2, it has 3 Si at 2.47 to 2.50 Å and 9 N at 2.63 to 2.97 Å.", "The defect's own relaxation in DD-RSH-CAM gained 0.10 eV at +4, 0.05 eV at +3, 0.03 eV at +2, 0.02 eV at +1, 0.03 eV at 0, 0.01 eV at −1 and 0.01 eV at −2.", "At a charge of +1 the defect can capture an electron from the conduction-band bottom, which frees 4.26 eV. The atoms then move, by 9.7 amu^½ Å in mass-weighted distance, and give 1.39 eV to phonons, so the emission peaks at 2.88 eV. Of that relaxation, 0.24 eV is the correction for the cell's size, mostly for the ions' polarisation beyond it. The motion and its forces are only those within the cell. By the forces that set off that motion, the phonons' mean energy is 59 meV, and so the Huang–Rhys factor is 23. That makes the band 0.68 eV wide at half its height in the cold, and 0.75 eV at 300 K. The two states' parabolas cross 1.5 eV up, which is the classical barrier to capture without light. Any error in DD-RSH-CAM's gap passes into these energies. Stiff modes rule the phonons' mean energy, and far softer ones the atoms' motion, so that Huang–Rhys factor can't be trusted. This isn't the light of a transition within Pt's own d or f shells, which wasn't calculated. This hybrid's light wasn't checked against measurement.", "Where Pt has a partly filled d or f shell, its levels are less sure, since its starting structures and spins come from semilocal functionals, and a hybrid too can misplace such a shell. That near the valence-band top, and at so high a charge, (+3/+2) may not lie in the gap at all, given the error of the correction for the cell's size.", "In the study in r²SCAN, the last hole at a charge of +3 is bound hardly more deeply, if at all, than one that traps itself in the perfect crystal, which gains 0.16 eV with its self-interaction avoided. So it may belong or pass to the host, and that charge may not be stable.", "The functionals r²SCAN, HSE06 and DD-RSH-CAM agree that this defect can turn positive (a donor level) or negative (an acceptor level), but not on its charges: in r²SCAN and HSE06 it is stable at a charge of +2, +1, 0 and −2; in DD-RSH-CAM at +3, +2, +1, 0 and −2. A level counts here however deep it is, and needn't dope the crystal. Further charges may be stable in each. Of the levels that can be compared, (+1/0) differs most: r²SCAN, HSE06 and DD-RSH-CAM put it 33%, 32% and 38% of the way up their gaps, and differ by 6% of the gap. These results aren't independent: each hybrid starts from r²SCAN's structures and spins and tries no other charge, and r²SCAN takes HSE06's band edges.", "Across a series of dopants between the atoms in this crystal, r²SCAN, HSE06 and DD-RSH-CAM mostly agree on the trend of the levels that all three give as values. Among 9 dopants, 57 pairs of those levels have the same charges and lie at least 5% of the gap apart in some functional, and all three put 56 of these pairs in the same order. That leaves out any level that one of them doesn't settle, on which they may agree less. On whether a dopant can turn positive, negative, both or neither anywhere in the gap, they agree for 9 of the 9 whose stable charges all three give."]}, "run_times": {"this_property": ["Our DFT code, r²SCAN DFPT permittivity and Born charges with their ground state (14 atoms, 72 k-points, further k-points of its own for the field's response): 6 s on 16 vCPUs (Intel Xeon).", "Our DFT code, RPA@r²SCAN dielectric matrix at one q-point with its ground state (14 atoms, 3 k-points, 1,307 empty bands, 150 eV screening cutoff): 10 s on 16 vCPUs (AMD EPYC).", "Our DFT code, DD-RSH-CAM single point (14 atoms, 63 k-points): 14 s on 16 vCPUs (AMD EPYC).", "Our DFT code, DD-RSH-CAM's screened stand-in single point with band energies (14 atoms, 63 k-points, bands at 6 k-points): 41 s on 16 vCPUs (AMD EPYC).", "Our DFT code, r²SCAN single point (14 atoms, 72 k-points): 5 s on 4 vCPUs (AMD EPYC).", "Our DFT code, HSE06 single point with band energies (14 atoms, 63 k-points, bands at 6 k-points): 34 s on 16 vCPUs (AMD EPYC).", "Our DFT code, r²SCAN single point with band energies (14 atoms, 160 k-points, bands at 4 k-points): 6 s on 4 vCPUs (AMD EPYC).", "Our DFT code, r²SCAN DFPT Γ-point phonons, permittivity and Born charges with their ground state (14 atoms, 72 k-points, further k-points of its own for the field's response): 18 s on 16 vCPUs (AMD EPYC).", "pydefect, finite-size charge corrections, 32 runs: 2 to 3 s each on 4 vCPUs, summing to 69 s.", "Its runs, timed or not, include those on the perfect crystal, and the semilocal search for the defect's structures."]}}